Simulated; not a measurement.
{"formula": "KNa2YSi6O15", "space_group": "Imma", "property": "point defect", "of": {"defect": "K vacancy"}, "method": {"name": "HSE06 supercell at one k-point, with the atoms held where r²SCAN left them after a search in PBEsol, and corrected for its size", "program": "VASP 6.6.1, with our DFT code for the band gap and the permittivities, and pydefect 0.10.1 for the correction", "known_error": "This sort of defect wasn't checked systematically, but donors' levels deeper than 0.1 eV were 0.3 eV from measured ones on average, and anion vacancies' 0.5 eV; it binds localised holes less deeply than our study in r²SCAN, by up to 2 eV in the widest gaps."}, "notes": ["Charges from +1 to −1 were calculated, in a supercell of 100 atoms whose images lie 10.1 Å apart. There, at one mean-value k-point, away from Γ, VASP relaxed seven defect structures with PBEsol, and then, with r²SCAN, the best at each charge that the defect held. A relaxation stops, often at its first step in the second functional, once it is predicted to gain under 4 meV more in the first or 8 meV in the second, and that gain is counted. One that runs out of steps may have up to 50 meV left. The size correction (after Kumagai and Oba) uses a static permittivity of 5.8 to 7.6 by axis.", "The remaining notes are on the crystal's structure and ground state.", "The gap in r²SCAN is typically 20 to 30% too narrow, by our tests."], "caution": "Some of these results are doubtful; see the notes after them.", "values": {"host_band_gap_eV": 6.71, "stable_charges": [0, -1], "further_charges_may_be_stable": true, "transition_levels": [{"charges": "0/-1", "above_valence_band_eV": 0.7, "below_conduction_band_eV": 6.01}]}, "structure": {"cell": {"a": 8.567, "b": 14.973, "c": 10.611}, "sites": [["K", "4e", 0, 0.25, 0.1803], ["Na", "8g", 0.25, 0.508, 0.25], ["Y", "4a", 0, 0, 0], ["Si", "8h", 0, 0.15, 0.7154], ["Si", "16j", 0.1722, 0.1456, 0.4686], ["O", "4e", 0, 0.25, 0.7749], ["O", "8h", 0, 0.0724, 0.8163], ["O", "8h", 0, 0.1202, 0.408], ["O", "8i", 0.2043, 0.25, 0.429], ["O", "16j", 0.1526, 0.1391, 0.6218], ["O", "16j", 0.1906, 0.0862, 0.0847]], "relaxed_in": "r²SCAN", "starting_structure": "a calculated one from the Materials Project"}, "ground_state": {"method": "r²SCAN", "program": "our DFT code", "energy_above_hull_meV_per_atom": 0, "magnetic_order": "none"}, "notes_on_the_results": {"notes": ["VASP then ran HSE06 on two of the defect's structures and on the perfect cell, with the atoms held. Those are the states that were stable in r²SCAN or might become so, and the hybrid hasn't tested any other charge. The valence-band top is the perfect cell's highest level, moved by r²SCAN's step from its k-point to the true top, and the gap of 6.7 eV is HSE06's by our DFT code.", "As the Fermi level rises through the gap, the defect's charge goes from 0 to −1. (0/−1) lies 0.70 eV above the valence-band top and 6.01 eV below the conduction-band bottom. No positive state was found to be stable in the gap (but no starting structure put a second hole into the first one's distortion).", "Counting from the valence-band top, the study from r²SCAN's energies, in the same gap, has (0/−1) at 1.83 eV. That study's energy at a charge of 0 isn't plain r²SCAN's, whose self-interaction tends to spread a carrier. The trapped hole's energy is taken from its orbital, as calculated in the same structure without that carrier.", "At a charge of −1, its 10 nearest O (at first 2.79 to 3.17 Å away) move about 0.05 Å outwards. At a charge of 0, with one unpaired electron and 74% of the atoms' spin on one O, its 10 nearest O (at first 2.79 to 3.17 Å away) move about 0.05 Å outwards.", "With self-interaction taken out, the study in r²SCAN traps a hole 1.83 eV from the valence-band top, at a charge of 0. Methods can differ by half an eV or more on such a carrier, even on one structure.", "The study in r²SCAN has these doubts, which the hybrid hasn't tested. With the Fermi level at the valence-band top, Na on K's site and a distant vacancy of Na together cost 0.6 eV less, so there this vacancy may turn into such a pair.", "HSE06 often makes so wide a gap too narrow, by a few tenths of an eV or, in the widest, by over 2 eV, so levels may lie further from one edge or both than is given, and one just inside the true gap may be missed."]}, "run_times": {"this_property": ["Our DFT code, r²SCAN single point (50 atoms, 16 k-points): 23 s on 4 vCPUs (AMD EPYC).", "Our DFT code, HSE06 single point with band energies (50 atoms, 16 k-points, bands at 2 k-points): 3.1 min on 32 vCPUs (AMD EPYC).", "Our DFT code, r²SCAN single point with band energies (50 atoms, 36 k-points, bands at 4 k-points): 26 s on 16 vCPUs (AMD EPYC).", "Our DFT code, r²SCAN DFPT Γ-point phonons, permittivity and Born charges with their ground state (50 atoms, 16 k-points, further k-points of its own for the field's response): 2.2 min on 16 vCPUs (AMD EPYC).", "pydefect, finite-size charge corrections, 17 runs: 2 to 4 s each on 4 vCPUs, summing to 47 s.", "Its runs, timed or not, include those on the perfect crystal, and the semilocal search for the defect's structures."]}}